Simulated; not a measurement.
{"series": "recombinative desorption, as the crystal changes (reaction: Cl* + H* → HCl(g); face: (001)-2×1; cover of the other sites: H; site: two neighbouring top atoms that aren't dimerised, of which only the first reacts)", "what_changes": "the crystal", "about": "These values are gathered from the members' own records, and the series may have further members that aren't given here. A pair of members is compared in the methods that have both. The methods disagree on it if two put it in opposite orders, each by more than any stated margin, and it's otherwise too close to tell if one is within that margin. Signs are counted likewise. A percentage is null where the mean size is within the margin. Agreement between methods doesn't show that they're right.", "quantities": [{"quantity": "the barrier from the lowest earlier minimum on the surface to the saddle, in eV", "methods_and_checks": ["Plane-wave PAW DFT on slabs in the DFT code, with no zero-point terms. A learned potential proposed the structures, r²SCAN+rVV10 converged them, and any other method is a single point on those. This sort of step missed our check against measurements. Against 6 measured barriers to the desorption of H₂ from Si, Ge and diamond, and of HCl and HBr from Ge, with zero-point terms added and the lowest of our mechanisms for each, r²SCAN+rVV10 was off by 0.33 eV on average (15% of their mean size), and too high in 4. On the same structures the error was 0.34 eV (15%) in HSE06-D3(BJ), 0.43 eV (19%) in rev-vdW-DF2, 0.49 eV (21%) in RPBE. Of 8 differences over 0.3 eV between those cases, r²SCAN+rVV10 had the right sign in 8, and was off by 0.63 eV (39%) on average. Most of the references rest on desorption peaks with an assumed prefactor, and are uncertain by about 15%. The largest misses, on diamond, are each for one mechanism. RPBE has no dispersion term, so can put a state that dispersion binds, as it does a large adsorbed molecule, far too high. The methods' agreement is therefore also counted without it. A value “on a cluster” is a hybrid's on the slab, corrected to the named method on a cluster that is cut from it, and so isn't independent of that hybrid's."], "members": [{"member": "Ge, with both atoms from the first of two neighbouring top atoms that aren't dimerised (GeH–Cl and GeH–H)", "r²SCAN+rVV10": 1.91, "CCSD(T) on a cluster": 2.18, "HSE06-D3(BJ)": 2.0, "rev-vdW-DF2": 1.66, "RPBE": 1.62, "ωB97M-V": 2.22}, {"member": "Si, with both atoms from the first of two neighbouring top atoms that aren't dimerised (SiH–Cl and SiH–H)", "r²SCAN+rVV10": 2.68, "CCSD(T) on a cluster": 2.96, "HSE06-D3(BJ)": 2.69, "rev-vdW-DF2": 2.43, "RPBE": 2.32, "ωB97M-V": 2.96}], "agreement": {"margin": 0.03, "all methods but CCSD(T) on a cluster and RPBE": {"on_each_member's_sign": {"agree": 2, "disagree": 0}, "on_each_pair's_order": {"agree": 1, "disagree": 0}}, "all methods": {"on_each_member's_sign": {"agree": 2, "disagree": 0}, "on_each_pair's_order": {"agree": 1, "disagree": 0}}, "HSE06-D3(BJ) against r²SCAN+rVV10": {"on_each_member's_sign": {"agree": 2, "disagree": 0}, "on_each_pair's_order": {"agree": 1, "disagree": 0}, "mean_difference": 0.05, "mean_absolute_difference_as_percent_of_the_mean_size": 2.2, "mean_absolute_difference_in_changes_between_members_as_percent_of_their_mean_size": 10.4}, "rev-vdW-DF2 against r²SCAN+rVV10": {"on_each_member's_sign": {"agree": 2, "disagree": 0}, "on_each_pair's_order": {"agree": 1, "disagree": 0}, "mean_difference": -0.25, "mean_absolute_difference_as_percent_of_the_mean_size": 10.9, "mean_absolute_difference_in_changes_between_members_as_percent_of_their_mean_size": 0.0}, "ωB97M-V against r²SCAN+rVV10": {"on_each_member's_sign": {"agree": 2, "disagree": 0}, "on_each_pair's_order": {"agree": 1, "disagree": 0}, "mean_difference": 0.295, "mean_absolute_difference_as_percent_of_the_mean_size": 12.9, "mean_absolute_difference_in_changes_between_members_as_percent_of_their_mean_size": 3.9}, "CCSD(T) on a cluster against r²SCAN+rVV10": {"on_each_member's_sign": {"agree": 2, "disagree": 0}, "on_each_pair's_order": {"agree": 1, "disagree": 0}, "mean_difference": 0.275, "mean_absolute_difference_as_percent_of_the_mean_size": 12.0, "mean_absolute_difference_in_changes_between_members_as_percent_of_their_mean_size": 1.3}, "RPBE against r²SCAN+rVV10": {"on_each_member's_sign": {"agree": 2, "disagree": 0}, "on_each_pair's_order": {"agree": 1, "disagree": 0}, "mean_difference": -0.325, "mean_absolute_difference_as_percent_of_the_mean_size": 14.2, "mean_absolute_difference_in_changes_between_members_as_percent_of_their_mean_size": 9.1}}}, {"quantity": "the largest rise on the whole way from the reactants to the products, any desorption included, in eV", "methods_and_checks": ["Plane-wave PAW DFT on slabs in the DFT code, with no zero-point terms. A learned potential proposed the structures, r²SCAN+rVV10 converged them, and any other method is a single point on those. This sort of step missed our check against measurements. Against 6 measured barriers to the desorption of H₂ from Si, Ge and diamond, and of HCl and HBr from Ge, with zero-point terms added and the lowest of our mechanisms for each, r²SCAN+rVV10 was off by 0.33 eV on average (15% of their mean size), and too high in 4. On the same structures the error was 0.34 eV (15%) in HSE06-D3(BJ), 0.43 eV (19%) in rev-vdW-DF2, 0.49 eV (21%) in RPBE. Of 8 differences over 0.3 eV between those cases, r²SCAN+rVV10 had the right sign in 8, and was off by 0.63 eV (39%) on average. Most of the references rest on desorption peaks with an assumed prefactor, and are uncertain by about 15%. The largest misses, on diamond, are each for one mechanism. RPBE has no dispersion term, so can put a state that dispersion binds, as it does a large adsorbed molecule, far too high. The methods' agreement is therefore also counted without it. A value “on a cluster” is a hybrid's on the slab, corrected to the named method on a cluster that is cut from it, and so isn't independent of that hybrid's."], "members": [{"member": "Ge, with both atoms from the first of two neighbouring top atoms that aren't dimerised (GeH–Cl and GeH–H)", "r²SCAN+rVV10": 1.91, "CCSD(T) on a cluster": 2.18, "HSE06-D3(BJ)": 2.0, "rev-vdW-DF2": 1.66, "RPBE": 1.62, "ωB97M-V": 2.22}, {"member": "Si, with both atoms from the first of two neighbouring top atoms that aren't dimerised (SiH–Cl and SiH–H)", "r²SCAN+rVV10": 2.68, "CCSD(T) on a cluster": 2.96, "HSE06-D3(BJ)": 2.69, "rev-vdW-DF2": 2.43, "RPBE": 2.32, "ωB97M-V": 2.96}], "agreement": {"margin": 0.03, "all methods but CCSD(T) on a cluster and RPBE": {"on_each_member's_sign": {"agree": 2, "disagree": 0}, "on_each_pair's_order": {"agree": 1, "disagree": 0}}, "all methods": {"on_each_member's_sign": {"agree": 2, "disagree": 0}, "on_each_pair's_order": {"agree": 1, "disagree": 0}}, "HSE06-D3(BJ) against r²SCAN+rVV10": {"on_each_member's_sign": {"agree": 2, "disagree": 0}, "on_each_pair's_order": {"agree": 1, "disagree": 0}, "mean_difference": 0.05, "mean_absolute_difference_as_percent_of_the_mean_size": 2.2, "mean_absolute_difference_in_changes_between_members_as_percent_of_their_mean_size": 10.4}, "rev-vdW-DF2 against r²SCAN+rVV10": {"on_each_member's_sign": {"agree": 2, "disagree": 0}, "on_each_pair's_order": {"agree": 1, "disagree": 0}, "mean_difference": -0.25, "mean_absolute_difference_as_percent_of_the_mean_size": 10.9, "mean_absolute_difference_in_changes_between_members_as_percent_of_their_mean_size": 0.0}, "ωB97M-V against r²SCAN+rVV10": {"on_each_member's_sign": {"agree": 2, "disagree": 0}, "on_each_pair's_order": {"agree": 1, "disagree": 0}, "mean_difference": 0.295, "mean_absolute_difference_as_percent_of_the_mean_size": 12.9, "mean_absolute_difference_in_changes_between_members_as_percent_of_their_mean_size": 3.9}, "CCSD(T) on a cluster against r²SCAN+rVV10": {"on_each_member's_sign": {"agree": 2, "disagree": 0}, "on_each_pair's_order": {"agree": 1, "disagree": 0}, "mean_difference": 0.275, "mean_absolute_difference_as_percent_of_the_mean_size": 12.0, "mean_absolute_difference_in_changes_between_members_as_percent_of_their_mean_size": 1.3}, "RPBE against r²SCAN+rVV10": {"on_each_member's_sign": {"agree": 2, "disagree": 0}, "on_each_pair's_order": {"agree": 1, "disagree": 0}, "mean_difference": -0.325, "mean_absolute_difference_as_percent_of_the_mean_size": 14.2, "mean_absolute_difference_in_changes_between_members_as_percent_of_their_mean_size": 9.1}}}, {"quantity": "the reaction energy, in eV", "methods_and_checks": ["Plane-wave PAW DFT on slabs in the DFT code, with no zero-point terms. A learned potential proposed the structures, r²SCAN+rVV10 converged them, and any other method is a single point on those. This sort of step missed our check against measurements. Against 6 measured barriers to the desorption of H₂ from Si, Ge and diamond, and of HCl and HBr from Ge, with zero-point terms added and the lowest of our mechanisms for each, r²SCAN+rVV10 was off by 0.33 eV on average (15% of their mean size), and too high in 4. On the same structures the error was 0.34 eV (15%) in HSE06-D3(BJ), 0.43 eV (19%) in rev-vdW-DF2, 0.49 eV (21%) in RPBE. Of 8 differences over 0.3 eV between those cases, r²SCAN+rVV10 had the right sign in 8, and was off by 0.63 eV (39%) on average. Most of the references rest on desorption peaks with an assumed prefactor, and are uncertain by about 15%. The largest misses, on diamond, are each for one mechanism. RPBE has no dispersion term, so can put a state that dispersion binds, as it does a large adsorbed molecule, far too high. The methods' agreement is therefore also counted without it. A value “on a cluster” is a hybrid's on the slab, corrected to the named method on a cluster that is cut from it, and so isn't independent of that hybrid's."], "members": [{"member": "Ge, with both atoms from the first of two neighbouring top atoms that aren't dimerised (GeH–Cl and GeH–H)", "r²SCAN+rVV10": 1.5, "CCSD(T) on a cluster": 1.62, "HSE06-D3(BJ)": 1.51, "rev-vdW-DF2": 1.18, "RPBE": 0.85, "ωB97M-V": 1.63}, {"member": "Si, with both atoms from the first of two neighbouring top atoms that aren't dimerised (SiH–Cl and SiH–H)", "r²SCAN+rVV10": 2.48, "CCSD(T) on a cluster": 2.57, "HSE06-D3(BJ)": 2.45, "rev-vdW-DF2": 2.24, "RPBE": 1.85, "ωB97M-V": 2.58}], "agreement": {"margin": 0.03, "all methods but CCSD(T) on a cluster and RPBE": {"on_each_member's_sign": {"agree": 2, "disagree": 0}, "on_each_pair's_order": {"agree": 1, "disagree": 0}}, "all methods": {"on_each_member's_sign": {"agree": 2, "disagree": 0}, "on_each_pair's_order": {"agree": 1, "disagree": 0}}, "HSE06-D3(BJ) against r²SCAN+rVV10": {"on_each_member's_sign": {"agree": 2, "disagree": 0}, "on_each_pair's_order": {"agree": 1, "disagree": 0}, "mean_difference": -0.01, "mean_absolute_difference_as_percent_of_the_mean_size": 1.0, "mean_absolute_difference_in_changes_between_members_as_percent_of_their_mean_size": 4.1}, "rev-vdW-DF2 against r²SCAN+rVV10": {"on_each_member's_sign": {"agree": 2, "disagree": 0}, "on_each_pair's_order": {"agree": 1, "disagree": 0}, "mean_difference": -0.28, "mean_absolute_difference_as_percent_of_the_mean_size": 14.1, "mean_absolute_difference_in_changes_between_members_as_percent_of_their_mean_size": 8.2}, "ωB97M-V against r²SCAN+rVV10": {"on_each_member's_sign": {"agree": 2, "disagree": 0}, "on_each_pair's_order": {"agree": 1, "disagree": 0}, "mean_difference": 0.115, "mean_absolute_difference_as_percent_of_the_mean_size": 5.8, "mean_absolute_difference_in_changes_between_members_as_percent_of_their_mean_size": 3.1}, "CCSD(T) on a cluster against r²SCAN+rVV10": {"on_each_member's_sign": {"agree": 2, "disagree": 0}, "on_each_pair's_order": {"agree": 1, "disagree": 0}, "mean_difference": 0.105, "mean_absolute_difference_as_percent_of_the_mean_size": 5.3, "mean_absolute_difference_in_changes_between_members_as_percent_of_their_mean_size": 3.1}, "RPBE against r²SCAN+rVV10": {"on_each_member's_sign": {"agree": 2, "disagree": 0}, "on_each_pair's_order": {"agree": 1, "disagree": 0}, "mean_difference": -0.64, "mean_absolute_difference_as_percent_of_the_mean_size": 32.2, "mean_absolute_difference_in_changes_between_members_as_percent_of_their_mean_size": 2.0}}}]}